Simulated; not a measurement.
{"formula": "NaPO3", "space_group": "P2_1/c", "property": "spin–orbit splittings at the band edges", "method": {"name": "r²SCAN with spin–orbit coupling", "program": "dft", "known_error": "In our tests on 11 semiconductors with no atom heavier than tellurium, r²SCAN's split-off energies were typically 5% under the measured ones (in Carrier and Wei, arXiv:cond-mat/0403409), while its gaps are usually too narrow, and its spin splittings have had only one test against measurement (Sakano et al., arXiv:1205.3005)."}, "notes": ["The bands, and so the gap, were made self-consistent with spin–orbit coupling, with no atom moved.", "The crystal has an inversion, which with time reversal keeps every level twofold, so no band's spins are split.", "Coordinates of k are in the reciprocal axes of the conventional cell.", "The remaining notes are on the crystal's structure and ground state.", "A real form can lie above another if it is made at high pressure or temperature. DFT can also misrank two forms, as r²SCAN puts rutile above anatase, and hcp Co above bcc.", "The gap in r²SCAN is typically 20 to 30% too narrow, by our tests."], "caution": "The crystal's structure or ground state is in some doubt; see the notes after the results.", "values": {"r²SCAN_gap_without_the_coupling_eV": 5.91, "r²SCAN_gap_with_the_coupling_eV": 5.91, "valence_top_at": "near k = (0.17, 0, −0.38)", "conduction_bottom_at": "Γ", "valence_spin_splitting_meV": 0, "valence_spin_splitting_coefficient_α_eV_Å": 0, "conduction_spin_splitting_meV": 0, "conduction_spin_splitting_coefficient_α_eV_Å": 0}, "structure": {"cell": {"a": 6.947, "b": 6.165, "c": 13.726, "beta": 118.45}, "sites": [["Na", "4e", -0.0011, 0.1296, 0.1294], ["Na", "4e", 0.255, 0.1202, 0.493], ["P", "4e", 0.2227, 0.6364, 0.2152], ["P", "4e", 0.4275, 0.6259, 0.6093], ["O", "4e", 0.0731, 0.7071, 0.7279], ["O", "4e", 0.1259, 0.0171, 0.6198], ["O", "4e", 0.238, 0.0258, 0.0554], ["O", "4e", 0.3477, 0.5073, 0.3302], ["O", "4e", 0.4268, 0.7369, 0.7159], ["O", "4e", 0.4528, 0.7057, 0.039]], "relaxed_in": "r²SCAN", "starting_structure": "a measured one from the Crystallography Open Database"}, "ground_state": {"method": "r²SCAN", "program": "dft", "energy_above_hull_meV_per_atom": 10, "magnetic_order": "none"}, "notes_on_the_results": {"notes": ["Without the coupling, neither edge is a threefold level that lies clear of the other bands, so no split-off energy is given.", "The remaining notes are on the crystal's structure and ground state.", "The crystal lies 10 meV per atom above another structure of this formula, one from the Materials Project in space group P-1."]}, "run_times": {"this_property": ["r²SCAN+SOC single point with band energies (40 atoms, 18 k-points, with a search for the band edges over many further k-points): 34 s on 16 vCPUs (Intel Xeon)."]}}